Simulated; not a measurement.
{"formula": "ZrNi2Al5", "space_group": "I4/mmm", "property": "surface energy and work function", "of": {"face": "(1 0 1)", "termination": "half a plane of Al, with Al at 0.57 Å and Ni at 1.00 Å beneath it as cut"}, "method": {"name": "r²SCAN on a slab", "program": "dft", "known_error": "In our r²SCAN tests, work functions were 0.2 eV too low on average and up to 0.7 (37 faces of 16 crystals), and five elements' mean surface energies within 21% of measurement; compounds' are untested."}, "notes": ["The slab has no spin, so any moment that Ni would take up at the face is left out.", "The surface stress is rough: in our test on one face of a metal, it went from 0.8 to 1.9 N/m with the mesh and the thickness.", "The cut leaves half of one plane on each side, and a face that ends in a whole plane can have very different values.", "The cut breaks 26.7 Al–Al (2.83 to 2.93 Å), 13.3 Ni–Al (2.40 to 2.58 Å), 13.3 Zr–Al (2.83 to 2.93 Å) and 6.7 Ni–Ni (2.84 Å) bonds per nm², for the two new faces together.", "The slab is bare and stoichiometric. A learned potential (PET-OMat) chose its cut and starting positions, from which r²SCAN relaxed it. A reconstruction may have been missed, and no other thickness was tried."], "values": {"surface_energy_J_per_m2": 1.82, "work_function_eV": 4.51, "tensile_surface_stress_averaged_over_directions_N_per_m": 1.7, "outer_atoms_move_out_from_slab_middle_A": {"Al": -0.11}}, "structure": {"cell": {"a": 3.999, "c": 14.469}, "sites": [["Zr", "2a", 0, 0, 0], ["Ni", "4e", 0, 0, 0.2394], ["Al", "2b", 0, 0, 0.5], ["Al", "8g", 0, 0.5, 0.1483]], "relaxed_in": "r²SCAN", "starting_structure": "a calculated one from the Materials Project", "slab": {"atoms": 48, "thickness_A": 11.6, "surface_cell": {"a": 7.77, "b": 8.0, "gamma": 75.1}}}, "ground_state": {"method": "r²SCAN", "program": "dft", "energy_above_hull_meV_per_atom": 3, "magnetic_order": "none"}, "notes_on_the_results": {"notes": ["Another cut of this face gives 1.95 J/m², as the mean of its two sides."]}, "run_times": {"this_property": ["The learned potential PET-OMat, first guess at the structure, which DFT may not use (8 atoms): 10 s on 4 vCPUs (AMD EPYC).", "The learned potential PET-OMat, screening and relaxations of candidate slabs, 3 runs (at most 112 atoms): from 38 s (1 face) to 3.2 min (14 faces) on 16 vCPUs (AMD EPYC), summing to 4.5 min.", "r²SCAN relaxation in a fixed cell (40 atoms, 28 k-points, cell with vacuum, 5 steps): 4 s on one H100 GPU.", "r²SCAN relaxation in a fixed cell (16 atoms, 100 k-points, cell with vacuum, 6 steps): 24 s on 4 vCPUs (AMD EPYC 9R45).", "r²SCAN relaxation in a fixed cell (48 atoms, 25 k-points, cell with vacuum, 4 steps): 30 s on 16 vCPUs (AMD EPYC).", "r²SCAN single point, 3 runs: from 18 s (16 atoms, 833 k-points) to 72 s (40 atoms, 60 k-points, cell with vacuum) on 16 vCPUs, summing to 2.1 min.", "r²SCAN single point, 3 runs: from 33 s (16 atoms, 196 k-points, cell with vacuum) to 65 s (8 atoms, 1,800 k-points) on 4 vCPUs (Intel Xeon), summing to 2.2 min.", "r²SCAN relaxation in a fixed cell (24 atoms, 50 k-points, cell with vacuum, 5 steps): 40 s on 16 vCPUs (AMD EPYC).", "r²SCAN single point (24 atoms, 98 k-points, cell with vacuum): 44 s on 16 vCPUs (AMD EPYC).", "r²SCAN single point (8 atoms, 1,666 k-points): 44 s on 4 vCPUs (AMD EPYC).", "Together these used 2.5 vCPU-hours and 4 s of an H100.", "These runs were for 4 cuts of its faces together."]}}